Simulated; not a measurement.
{"formula": "BiCoSnO5", "space_group": "C2/c", "property": "Mössbauer parameters", "of": {"nucleus": "119Sn"}, "method": {"name": "r²SCAN", "program": "dft", "known_error": "In our tests its isomer shifts missed 27 measured ones by 0.12 mm/s on average, and its splittings were typically a quarter off, and too large for tin(II)."}, "notes": ["The parameters are for atoms at rest. Velocities are for the γ ray of 23.87 keV. They are calculated without the U, on the structure and in the magnetic order that r²SCAN+U gave. The splitting has the sign of eQVzz, for the excited level's tabulated quadrupole moment Q of −132 mb (Stone, IAEA, INDC(NDS)-0833, 2021).", "The hyperfine field rests on the calculated magnetic order, leaves out its orbital and dipolar parts, and isn't given as a value. At Sb in Pd₂MnSb it was 15% too large (Phys. Rev. C 13, OSTI 7362589).", "The isomer shift is against CaSnO₃ or SnO₂, from the density at the nucleus by a straight line that is fitted to the measured shifts of 27 sites. How well it ranks similar crystals hasn't been tested.", "Spin–orbit coupling is left out, which can move the gradients at and beside Bi and Sn. In our tests it moved some heavy elements' by next to nothing, and Bi's in Bi₂Se₃ by over half.", "The gradients are those of the magnetic state, whose order, uneven filling of the orbitals or slight distortion can give a site a gradient or an asymmetry that the structure's symmetry forbids.", "The remaining notes are on the crystal's structure and ground state.", "In our tests on oxides, the gap in r²SCAN with a U missed measured ones by 0.5 eV on average, and was about as often too wide as too narrow.", "r²SCAN+U can choose the wrong magnetic order, or give one to a crystal that really has none."], "caution": "The crystal's structure or ground state is in some doubt; see the notes after the results.", "values": {"sites": {"Sn": {"isomer_shift_mm_per_s": 0.15, "quadrupole_splitting_mm_per_s": -0.75, "Vzz_1e21_V_per_m2": 8.64, "asymmetry": 0.51, "Vzz_axis": "at 79° to its shortest bond (to O)", "contact_hyperfine_field_T": null}}}, "structure": {"cell": {"a": 6.702, "b": 9.389, "c": 7.379, "beta": 113.16}, "sites": [["Bi", "4e", 0, 0.3247, 0.25], ["Co", "4e", 0, 0.6745, 0.25], ["Sn", "4a", 0, 0, 0], ["O", "4e", 0, 0.0862, 0.25], ["O", "8f", 0.1069, 0.2059, 0.6051], ["O", "8f", 0.1794, 0.4519, 0.931]], "relaxed_in": "r²SCAN+U (U = 2.3 eV on Co)", "starting_structure": "a calculated one from the Alexandria database"}, "ground_state": {"method": "r²SCAN+U", "program": "dft", "energy_above_hull_meV_per_atom": 133, "magnetic_order": "antiferromagnetic"}, "notes_on_the_results": {"notes": ["At Sn the calculation gives a contact hyperfine field of size 0.0 to 2.3 T.", "By Löwdin's projections, Sn's valence shell holds 0.83 s and 1.49 p electrons, of which the p orbital along the axis of Vzz holds 0.48 electrons, and the two across it 0.50 each on average. These counts move charge from anions to cations, so they compare only between sites with like neighbours, and to about 0.03 electron. In our tests an imbalance of under 0.2 electron followed the gradient poorly. In a few test crystals an s electron was worth about +3.6 mm/s of shift, and a p electron −0.4.", "The remaining notes are on the crystal's structure and ground state.", "The electrons with a U may settle in several states, and this is the lowest that a search found in this cell."]}, "run_times": {"this_property": ["r²SCAN single point, 3 runs (32 atoms, spin-polarised): from 45 s (24 k-points) to 2.0 min (90 k-points) on 16 vCPUs (AMD EPYC), summing to 4.7 min.", "r²SCAN single point with electric field gradients (32 atoms, 90 k-points, spin-polarised): 94 s on 16 vCPUs (AMD EPYC).", "Together these used 1.7 vCPU-hours."]}}